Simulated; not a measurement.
{"material": "amorphous Zr₀.₇Zn₀.₃O₁.₇ on 4H-SiC", "family": "amorphous insulators on GaN and silicon carbide", "design": {"channel": "4H-SiC", "host": "Zr", "guest": "Zn", "share": 0.3, "nitrogen": 0}, "what": "one periodic stack of partly crystallised Zr₀.₇Zn₀.₃O₁.₇ and 4H-SiC(0001), with two interfaces", "formula": "Zn11Zr26C120H24O75Si120", "method": "Quenched from the melt with the learned potential PET-MAD, and partly relaxed in r²SCAN with the channel's inner planes held. The barriers use this stack's line-up, HSE06 edges for the channel, and dielectric-dependent PBE0 edges for the vibrating glass. The channel is two mirrored halves, whose backs are capped with hydrogen and face each other across a gap.", "check_against_measurements": {"summary": "Barriers for holes were compared with 18 photoemission values from three groups, mostly of simple oxides on GaN. A change of insulator within one group's values was 0.63 eV off, against 1.03 eV for predicting no change, but among the metal oxides alone it was hardly better than predicting no change. Barriers for electrons failed the same check (1.6 eV off, no better than no change), and oxynitrides, the interface's own dipole and the other properties are unchecked.", "properties": {"barrier for holes": {"bar": "missed, with an error in a change of 0.63 eV, where 0.5 was allowed and predicting no change gives 1.03", "least_change_taken_as_resolved": "0.65 eV"}}, "failed": {"barrier for electrons": "an error in a change of 1.63 eV, against a bar of 0.50 and 1.60 for predicting no change"}}, "known_limit": "Against 12 measured cases on GaN and SiC, ten of this method's conduction edges were within about 0.8 eV, as often high as low. MgO's was about 3 eV too low, and that of an oxide of Al and Ti 1.5 eV too high. So a change in the barrier for electrons between insulators was no better than predicting none.", "caveats": ["By our own rule, a cell is partly crystallised if its cations' strongest Bragg peak is over half a perfect crystal's. Glassy ones have 0.15 to 0.4 of it, and some lie between.", "The hybrid's gaps of these glasses can miss those of real films by about 2 eV either way. Silica's is 9.9 eV against a measured 8.9 (Afanas'ev and Stesmans, 2000), and MgO's barriers on GaN are 2.3 eV for holes and 0.1 for electrons, against a measured 1.2 and 2.8 (Supardan and colleagues, 2019)."], "quench_ps": 13.8, "partly_crystallised": true, "strongest_bragg_peak_of_the_cations": 0.512, "barriers_ev": {"electrons": 0.468, "holes": 1.883}, "r2scan_gap_at_one_k_point_ev": 2.62, "largest_force_left_ev_angstrom": 0.075, "structure_from_learned_potential": {"lattice_angstrom": [[9.228, 5.328, 0.0], [-9.228, 5.328, 0.0], [0.0, 0.0, 45.298]], "sites_fractional": [["Si", 0.999, 0.5054, 0.6062], ["Si", 0.1685, 0.84, 0.6035], ["Si", 0.9979, 0.9991, 0.6055], ["Si", 0.1636, 0.3345, 0.6054], ["Si", 0.3307, 0.6707, 0.6052], ["Si", 0.3321, 0.1714, 0.6032], ["Si", 0.4955, 0.505, 0.6043], ["Si", 0.6668, 0.8366, 0.6064], ["Si", 0.4984, 0.0035, 0.6035], ["Si", 0.6657, 0.3371, 0.605], ["Si", 0.829, 0.6682, 0.6063], ["Si", 0.8316, 0.1704, 0.6064], ["C", 0.1647, 0.6696, 0.5912], ["C", 0.3335, 0.0049, 0.5897], ["C", 0.1628, 0.1675, 0.591], ["C", 0.3288, 0.5024, 0.5912], ["C", 0.4998, 0.8354, 0.5916], ["C", 0.5003, 0.3392, 0.591], ["C", 0.665, 0.67, 0.5914], ["C", 0.8327, 0.0036, 0.5922], ["C", 0.6669, 0.1709, 0.5912], ["C", 0.8326, 0.5035, 0.5919], ["C", 0.9968, 0.8333, 0.5915], ["C", 0.9978, 0.3372, 0.5923], ["Si", 0.1661, 0.6666, 0.5495], ["Si", 0.3334, 0.0007, 0.5487], ["Si", 0.1655, 0.1665, 0.5494], ["Si", 0.3324, 0.5004, 0.5495], ["Si", 0.5002, 0.8334, 0.5497], ["Si", 0.5004, 0.3345, 0.5493], ["Si", 0.6666, 0.6674, 0.5497], ["Si", 0.8332, 0.0007, 0.55], ["Si", 0.6672, 0.1676, 0.5495], ["Si", 0.8333, 0.5007, 0.5498], ["Si", 0.9989, 0.833, 0.5496], ["Si", 0.9994, 0.334, 0.55], ["C", 0.1667, 0.5, 0.5356], ["C", 0.3333, 0.8333, 0.5356], ["C", 0.1667, 1.0, 0.5356], ["C", 0.3333, 0.3333, 0.5356], ["C", 0.5, 0.6667, 0.5356], ["C", 0.5, 0.1667, 0.5356], ["C", 0.6667, 0.5, 0.5356], ["C", 0.8333, 0.8333, 0.5356], ["C", 0.6667, 1.0, 0.5356], ["C", 0.8333, 0.3333, 0.5356], ["C", 0.0, 0.6667, 0.5356], ["C", 0.0, 0.1667, 0.5356], ["Si", 0.1667, 0.5, 0.4938], ["Si", 0.3333, 0.8333, 0.4938], ["Si", 0.1667, 1.0, 0.4938], ["Si", 0.3333, 0.3333, 0.4938], ["Si", 0.5, 0.6667, 0.4938], ["Si", 0.5, 0.1667, 0.4938], ["Si", 0.6667, 0.5, 0.4938], ["Si", 0.8333, 0.8333, 0.4938], ["Si", 0.6667, 1.0, 0.4938], ["Si", 0.8333, 0.3333, 0.4938], ["Si", 0.0, 0.6667, 0.4938], ["Si", 0.0, 0.1667, 0.4938], ["C", 0.1667, 0.6667, 0.4799], ["C", 0.3333, 0.0, 0.4799], ["C", 0.1667, 0.1667, 0.4799], ["C", 0.3333, 0.5, 0.4799], ["C", 0.5, 0.8333, 0.4799], ["C", 0.5, 0.3333, 0.4799], ["C", 0.6667, 0.6667, 0.4799], ["C", 0.8333, 0.0, 0.4799], ["C", 0.6667, 0.1667, 0.4799], ["C", 0.8333, 0.5, 0.4799], ["C", 0.0, 0.8333, 0.4799], ["C", 0.0, 0.3333, 0.4799], ["Si", 0.1667, 0.6667, 0.4382], ["Si", 0.3333, 0.0, 0.4382], ["Si", 0.1667, 0.1667, 0.4382], ["Si", 0.3333, 0.5, 0.4382], ["Si", 0.5, 0.8333, 0.4382], ["Si", 0.5, 0.3333, 0.4382], ["Si", 0.6667, 0.6667, 0.4382], ["Si", 0.8333, 0.0, 0.4382], ["Si", 0.6667, 0.1667, 0.4382], ["Si", 0.8333, 0.5, 0.4382], ["Si", 0.0, 0.8333, 0.4382], ["Si", 0.0, 0.3333, 0.4382], ["C", 1.0, 0.5, 0.4244], ["C", 0.1667, 0.8333, 0.4244], ["C", 0.0, 0.0, 0.4244], ["C", 0.1667, 0.3333, 0.4244], ["C", 0.3333, 0.6667, 0.4244], ["C", 0.3333, 0.1667, 0.4244], ["C", 0.5, 0.5, 0.4244], ["C", 0.6667, 0.8333, 0.4244], ["C", 0.5, 1.0, 0.4244], ["C", 0.6667, 0.3333, 0.4244], ["C", 0.8333, 0.6667, 0.4244], ["C", 0.8333, 0.1667, 0.4244], ["Si", 1.0, 0.5, 0.3826], ["Si", 0.1667, 0.8333, 0.3826], ["Si", 0.0, 0.0, 0.3826], ["Si", 0.1667, 0.3333, 0.3826], ["Si", 0.3333, 0.6667, 0.3826], ["Si", 0.3333, 0.1667, 0.3826], ["Si", 0.5, 0.5, 0.3826], ["Si", 0.6667, 0.8333, 0.3826], ["Si", 0.5, 1.0, 0.3826], ["Si", 0.6667, 0.3333, 0.3826], ["Si", 0.8333, 0.6667, 0.3826], ["Si", 0.8333, 0.1667, 0.3826], ["C", 0.1667, 0.6667, 0.3687], ["C", 0.3333, 0.0, 0.3687], ["C", 0.1667, 0.1667, 0.3687], ["C", 0.3333, 0.5, 0.3687], ["C", 0.5, 0.8333, 0.3687], ["C", 0.5, 0.3333, 0.3687], ["C", 0.6667, 0.6667, 0.3687], ["C", 0.8333, 0.0, 0.3687], ["C", 0.6667, 0.1667, 0.3687], ["C", 0.8333, 0.5, 0.3687], ["C", 0.0, 0.8333, 0.3687], ["C", 0.0, 0.3333, 0.3687], ["H", 0.1667, 0.6667, 0.3451], ["H", 0.3333, 0.0, 0.3451], ["H", 0.1667, 0.1667, 0.3451], ["H", 0.3333, 0.5, 0.3451], ["H", 0.5, 0.8333, 0.3451], ["H", 0.5, 0.3333, 0.3451], ["H", 0.6667, 0.6667, 0.3451], ["H", 0.8333, 0.0, 0.3451], ["H", 0.6667, 0.1667, 0.3451], ["H", 0.8333, 0.5, 0.3451], ["H", 0.0, 0.8333, 0.3451], ["H", 0.0, 0.3333, 0.3451], ["Si", 0.9983, 0.4995, 0.0004], ["Si", 0.169, 0.8368, 0.9997], ["Si", 0.0011, 0.0014, 0.0025], ["Si", 0.1703, 0.337, 0.9999], ["Si", 0.334, 0.6709, 0.9978], ["Si", 0.3333, 0.1683, 0.0004], ["Si", 0.5023, 0.5021, 0.0], ["Si", 0.6654, 0.8351, 0.9988], ["Si", 0.5013, 0.0033, 0.9999], ["Si", 0.6664, 0.334, 0.0001], ["Si", 0.8356, 0.6683, 0.9988], ["Si", 0.8373, 0.1673, 0.9985], ["C", 0.1663, 0.6677, 0.0128], ["C", 0.3345, 0.0027, 0.0141], ["C", 0.1686, 0.17, 0.0144], ["C", 0.3356, 0.5045, 0.0129], ["C", 0.4995, 0.8349, 0.0133], ["C", 0.5002, 0.3335, 0.0139], ["C", 0.6693, 0.6693, 0.0129], ["C", 0.8328, 0.0011, 0.0137], ["C", 0.6704, 0.1686, 0.0127], ["C", 0.8326, 0.501, 0.0138], ["C", 0.001, 0.8331, 0.014], ["C", 0.0013, 0.334, 0.0136], ["Si", 0.1669, 0.667, 0.0551], ["Si", 0.3334, 0.0004, 0.0556], ["Si", 0.1673, 0.1677, 0.0559], ["Si", 0.3338, 0.5013, 0.0551], ["Si", 0.4996, 0.8332, 0.0551], ["Si", 0.5, 0.3332, 0.0556], ["Si", 0.6673, 0.6674, 0.0551], ["Si", 0.8327, 0.0003, 0.0555], ["Si", 0.6676, 0.1669, 0.0552], ["Si", 0.8331, 0.5003, 0.0555], ["Si", 0.9999, 0.8326, 0.0557], ["Si", 1.0, 0.3331, 0.0554], ["C", 0.1667, 0.5, 0.0694], ["C", 0.3333, 0.8333, 0.0694], ["C", 0.1667, 1.0, 0.0694], ["C", 0.3333, 0.3333, 0.0694], ["C", 0.5, 0.6667, 0.0694], ["C", 0.5, 0.1667, 0.0694], ["C", 0.6667, 0.5, 0.0694], ["C", 0.8333, 0.8333, 0.0694], ["C", 0.6667, 1.0, 0.0694], ["C", 0.8333, 0.3333, 0.0694], ["C", 0.0, 0.6667, 0.0694], ["C", 0.0, 0.1667, 0.0694], ["Si", 0.1667, 0.5, 0.1112], ["Si", 0.3333, 0.8333, 0.1112], ["Si", 0.1667, 1.0, 0.1112], ["Si", 0.3333, 0.3333, 0.1112], ["Si", 0.5, 0.6667, 0.1112], ["Si", 0.5, 0.1667, 0.1112], ["Si", 0.6667, 0.5, 0.1112], ["Si", 0.8333, 0.8333, 0.1112], ["Si", 0.6667, 1.0, 0.1112], ["Si", 0.8333, 0.3333, 0.1112], ["Si", 0.0, 0.6667, 0.1112], ["Si", 0.0, 0.1667, 0.1112], ["C", 0.1667, 0.6667, 0.1251], ["C", 0.3333, 0.0, 0.1251], ["C", 0.1667, 0.1667, 0.1251], ["C", 0.3333, 0.5, 0.1251], ["C", 0.5, 0.8333, 0.1251], ["C", 0.5, 0.3333, 0.1251], ["C", 0.6667, 0.6667, 0.1251], ["C", 0.8333, 0.0, 0.1251], ["C", 0.6667, 0.1667, 0.1251], ["C", 0.8333, 0.5, 0.1251], ["C", 0.0, 0.8333, 0.1251], ["C", 0.0, 0.3333, 0.1251], ["Si", 0.1667, 0.6667, 0.1668], ["Si", 0.3333, 0.0, 0.1668], ["Si", 0.1667, 0.1667, 0.1668], ["Si", 0.3333, 0.5, 0.1668], ["Si", 0.5, 0.8333, 0.1668], ["Si", 0.5, 0.3333, 0.1668], ["Si", 0.6667, 0.6667, 0.1668], ["Si", 0.8333, 0.0, 0.1668], ["Si", 0.6667, 0.1667, 0.1668], ["Si", 0.8333, 0.5, 0.1668], ["Si", 0.0, 0.8333, 0.1668], ["Si", 0.0, 0.3333, 0.1668], ["C", 1.0, 0.5, 0.1805], ["C", 0.1667, 0.8333, 0.1805], ["C", 0.0, 0.0, 0.1805], ["C", 0.1667, 0.3333, 0.1805], ["C", 0.3333, 0.6667, 0.1805], ["C", 0.3333, 0.1667, 0.1805], ["C", 0.5, 0.5, 0.1805], ["C", 0.6667, 0.8333, 0.1805], ["C", 0.5, 1.0, 0.1805], ["C", 0.6667, 0.3333, 0.1805], ["C", 0.8333, 0.6667, 0.1805], ["C", 0.8333, 0.1667, 0.1805], ["Si", 1.0, 0.5, 0.2223], ["Si", 0.1667, 0.8333, 0.2223], ["Si", 0.0, 0.0, 0.2223], ["Si", 0.1667, 0.3333, 0.2223], ["Si", 0.3333, 0.6667, 0.2223], ["Si", 0.3333, 0.1667, 0.2223], ["Si", 0.5, 0.5, 0.2223], ["Si", 0.6667, 0.8333, 0.2223], ["Si", 0.5, 1.0, 0.2223], ["Si", 0.6667, 0.3333, 0.2223], ["Si", 0.8333, 0.6667, 0.2223], ["Si", 0.8333, 0.1667, 0.2223], ["C", 0.1667, 0.6667, 0.2363], ["C", 0.3333, 0.0, 0.2363], ["C", 0.1667, 0.1667, 0.2363], ["C", 0.3333, 0.5, 0.2363], ["C", 0.5, 0.8333, 0.2363], ["C", 0.5, 0.3333, 0.2363], ["C", 0.6667, 0.6667, 0.2363], ["C", 0.8333, 0.0, 0.2363], ["C", 0.6667, 0.1667, 0.2363], ["C", 0.8333, 0.5, 0.2363], ["C", 0.0, 0.8333, 0.2363], ["C", 0.0, 0.3333, 0.2363], ["H", 0.1667, 0.6667, 0.2599], ["H", 0.3333, 0.0, 0.2599], ["H", 0.1667, 0.1667, 0.2599], ["H", 0.3333, 0.5, 0.2599], ["H", 0.5, 0.8333, 0.2599], ["H", 0.5, 0.3333, 0.2599], ["H", 0.6667, 0.6667, 0.2599], ["H", 0.8333, 0.0, 0.2599], ["H", 0.6667, 0.1667, 0.2599], ["H", 0.8333, 0.5, 0.2599], ["H", 0.0, 0.8333, 0.2599], ["H", 0.0, 0.3333, 0.2599], ["Zr", 0.612, 0.9735, 0.8604], ["Zr", 0.9694, 0.3912, 0.8651], ["O", 0.6688, 0.3455, 0.6417], ["O", 0.5003, 0.2716, 0.6924], ["Zr", 0.1537, 0.0028, 0.9369], ["O", 0.4864, 0.5112, 0.6406], ["O", 0.306, 0.8895, 0.6904], ["O", 0.9541, 0.3491, 0.8186], ["Zr", 0.8061, 0.4893, 0.9367], ["Zr", 0.1974, 0.7554, 0.7725], ["Zr", 0.2807, 0.0361, 0.871], ["O", 0.0633, 0.2902, 0.8972], ["Zr", 0.645, 0.7126, 0.8295], ["Zn", 0.5815, 0.4416, 0.7798], ["Zr", 0.2778, 0.2879, 0.7331], ["O", 0.0064, 0.0004, 0.9666], ["O", 0.5275, 0.9056, 0.9028], ["O", 0.1248, 0.2057, 0.8482], ["Zr", 0.4213, 0.6217, 0.6769], ["O", 0.8011, 0.0188, 0.7579], ["O", 0.7662, 0.4899, 0.6989], ["O", 0.6623, 0.8408, 0.9631], ["O", 0.5215, 0.8152, 0.6967], ["O", 0.6367, 0.4332, 0.9081], ["Zn", 0.1441, 0.9451, 0.72], ["O", 0.3719, 0.4544, 0.9082], ["O", 0.7682, 0.357, 0.8595], ["O", 0.0712, 0.931, 0.8566], ["O", 0.8227, 0.151, 0.8703], ["O", 0.4972, 0.0091, 0.9638], ["O", 0.3856, 0.9362, 0.8569], ["O", 0.0677, 0.5923, 0.7427], ["Zr", 0.6183, 0.4129, 0.8549], ["O", 0.0127, 0.7606, 0.6938], ["O", 0.4621, 0.3081, 0.748], ["O", 0.1985, 0.8334, 0.813], ["O", 0.8742, 0.013, 0.6891], ["O", 0.5025, 0.4914, 0.9644], ["O", 0.9825, 0.4843, 0.9639], ["Zr", 0.8373, 0.8111, 0.6775], ["O", 0.0822, 0.2678, 0.7103], ["Zr", 0.3983, 0.0805, 0.669], ["Zn", 0.4019, 0.6136, 0.7756], ["Zn", 0.8637, 0.1341, 0.7224], ["O", 0.2371, 0.411, 0.7629], ["O", 0.1093, 0.0706, 0.7504], ["O", 0.5914, 0.1049, 0.7498], ["Zr", 0.8932, 0.6219, 0.7348], ["O", 0.4995, 0.011, 0.6394], ["O", 0.9988, 0.5162, 0.6433], ["O", 0.6457, 0.0667, 0.8186], ["Zr", 0.0148, 0.3342, 0.9377], ["O", 0.3776, 0.4378, 0.699], ["O", 0.5817, 0.0941, 0.6933], ["Zr", 0.3877, 0.8593, 0.9348], ["O", 0.0442, 0.6279, 0.8502], ["O", 0.577, 0.6221, 0.7877], ["O", 0.2517, 0.9133, 0.9097], ["Zr", 0.9152, 0.9182, 0.7653], ["O", 0.9891, 0.7489, 0.7749], ["Zn", 0.8375, 0.3395, 0.6662], ["Zr", 0.4425, 0.3538, 0.9315], ["O", 0.2099, 0.5146, 0.8588], ["O", 0.4907, 0.5179, 0.8484], ["O", 0.847, 0.7888, 0.7291], ["O", 0.268, 0.1638, 0.9075], ["O", 0.8273, 0.1742, 0.6431], ["O", 0.8154, 0.6659, 0.6427], ["Zr", 0.1455, 0.7007, 0.6701], ["O", 0.4091, 0.2454, 0.8604], ["O", 0.6168, 0.3552, 0.8129], ["O", 0.1809, 0.8549, 0.9635], ["O", 0.4327, 0.8036, 0.7621], ["O", 0.2387, 0.6157, 0.7994], ["O", 0.157, 0.3222, 0.6414], ["Zr", 0.2898, 0.38, 0.8688], ["O", 0.856, 0.1708, 0.9613], ["O", 0.7496, 0.4476, 0.7564], ["O", 0.995, 0.9885, 0.6421], ["Zn", 0.6571, 0.9936, 0.6652], ["O", 0.7523, 0.8899, 0.8592], ["Zr", 0.6036, 0.4611, 0.6712], ["O", 0.1699, 0.3414, 0.9634], ["Zn", 0.0765, 0.4426, 0.7197], ["O", 0.9326, 0.4415, 0.91], ["O", 0.8441, 0.6602, 0.9621], ["O", 0.323, 0.6732, 0.6415], ["Zn", 0.8267, 0.937, 0.9416], ["O", 0.2219, 0.5909, 0.6934], ["Zr", 0.0846, 0.1656, 0.6718], ["Zr", 0.6412, 0.2824, 0.7258], ["O", 0.3342, 0.1762, 0.6389], ["O", 0.3239, 0.1689, 0.9634], ["Zn", 0.7447, 0.2752, 0.8157], ["O", 0.2166, 0.1106, 0.6935], ["O", 0.6402, 0.6558, 0.6868], ["O", 0.2769, 0.9185, 0.7442], ["O", 0.8596, 0.8539, 0.8078], ["Zn", 0.1062, 0.3988, 0.7935], ["Zr", 0.2676, 0.7154, 0.8402], ["Zr", 0.9835, 0.7638, 0.828], ["O", 0.3324, 0.687, 0.9617], ["Zn", 0.6311, 0.9978, 0.7803], ["O", 0.4909, 0.7755, 0.8365], ["Zr", 0.4584, 0.9226, 0.7241], ["Zr", 0.956, 0.0665, 0.8723], ["O", 0.9678, 0.9803, 0.9118], ["O", 0.8522, 0.306, 0.7094], ["O", 0.7764, 0.63, 0.8437], ["O", 0.184, 0.8524, 0.6392], ["O", 0.6725, 0.8402, 0.6427], ["O", 0.6648, 0.3386, 0.9634]]}, "structure_after_r2scan": {"lattice_angstrom": [[9.228, 5.328, 0.0], [-9.228, 5.328, 0.0], [0.0, 0.0, 45.298]], "sites_fractional": [["Si", 0.9965, 0.499, 0.6053], ["Si", 0.1691, 0.8368, 0.604], ["Si", 0.9984, 0.996, 0.605], ["Si", 0.1639, 0.3298, 0.6059], ["Si", 0.3308, 0.666, 0.6052], ["Si", 0.3331, 0.1678, 0.6042], ["Si", 0.4959, 0.4996, 0.6042], ["Si", 0.6664, 0.8311, 0.6066], ["Si", 0.4999, 0.9996, 0.603], ["Si", 0.664, 0.333, 0.6048], ["Si", 0.8316, 0.6661, 0.6056], ["Si", 0.8317, 0.1669, 0.6061], ["C", 0.1644, 0.6661, 0.5915], ["C", 0.334, 0.0018, 0.5901], ["C", 0.1645, 0.1647, 0.5913], ["C", 0.3291, 0.4986, 0.5914], ["C", 0.4998, 0.8312, 0.5915], ["C", 0.4991, 0.3344, 0.5909], ["C", 0.6652, 0.6659, 0.5915], ["C", 0.8321, 0.9996, 0.5923], ["C", 0.6671, 0.1679, 0.591], ["C", 0.8315, 0.4995, 0.5916], ["C", 0.9991, 0.8314, 0.5912], ["C", 0.9987, 0.3332, 0.5922], ["Si", 0.166, 0.6662, 0.5496], ["Si", 0.3333, 0.0004, 0.5489], ["Si", 0.1661, 0.1662, 0.5496], ["Si", 0.3322, 0.4996, 0.5496], ["Si", 0.5002, 0.8325, 0.5496], ["Si", 0.5, 0.3336, 0.5493], ["Si", 0.6665, 0.6668, 0.5497], ["Si", 0.8328, 0.9999, 0.55], ["Si", 0.6672, 0.1672, 0.5494], ["Si", 0.833, 0.5, 0.5496], ["Si", 0.9997, 0.8328, 0.5495], ["Si", 0.9997, 0.3331, 0.5499], ["C", 0.1667, 0.5, 0.5356], ["C", 0.3333, 0.8333, 0.5356], ["C", 0.1667, 1.0, 0.5356], ["C", 0.3333, 0.3333, 0.5356], ["C", 0.5, 0.6667, 0.5356], ["C", 0.5, 0.1667, 0.5356], ["C", 0.6667, 0.5, 0.5356], ["C", 0.8333, 0.8333, 0.5356], ["C", 0.6667, 1.0, 0.5356], ["C", 0.8333, 0.3333, 0.5356], ["C", 0.0, 0.6667, 0.5356], ["C", 0.0, 0.1667, 0.5356], ["Si", 0.1667, 0.5, 0.4938], ["Si", 0.3333, 0.8333, 0.4938], ["Si", 0.1667, 1.0, 0.4938], ["Si", 0.3333, 0.3333, 0.4938], ["Si", 0.5, 0.6667, 0.4938], ["Si", 0.5, 0.1667, 0.4938], ["Si", 0.6667, 0.5, 0.4938], ["Si", 0.8333, 0.8333, 0.4938], ["Si", 0.6667, 1.0, 0.4938], ["Si", 0.8333, 0.3333, 0.4938], ["Si", 0.0, 0.6667, 0.4938], ["Si", 0.0, 0.1667, 0.4938], ["C", 0.1667, 0.6667, 0.4799], ["C", 0.3333, 0.0, 0.4799], ["C", 0.1667, 0.1667, 0.4799], ["C", 0.3333, 0.5, 0.4799], ["C", 0.5, 0.8333, 0.4799], ["C", 0.5, 0.3333, 0.4799], ["C", 0.6667, 0.6667, 0.4799], ["C", 0.8333, 0.0, 0.4799], ["C", 0.6667, 0.1667, 0.4799], ["C", 0.8333, 0.5, 0.4799], ["C", 0.0, 0.8333, 0.4799], ["C", 0.0, 0.3333, 0.4799], ["Si", 0.1667, 0.6667, 0.4382], ["Si", 0.3333, 0.0, 0.4382], ["Si", 0.1667, 0.1667, 0.4382], ["Si", 0.3333, 0.5, 0.4382], ["Si", 0.5, 0.8333, 0.4382], ["Si", 0.5, 0.3333, 0.4382], ["Si", 0.6667, 0.6667, 0.4382], ["Si", 0.8333, 0.0, 0.4382], ["Si", 0.6667, 0.1667, 0.4382], ["Si", 0.8333, 0.5, 0.4382], ["Si", 0.0, 0.8333, 0.4382], ["Si", 0.0, 0.3333, 0.4382], ["C", 1.0, 0.5, 0.4244], ["C", 0.1667, 0.8333, 0.4244], ["C", 0.0, 0.0, 0.4244], ["C", 0.1667, 0.3333, 0.4244], ["C", 0.3333, 0.6667, 0.4244], ["C", 0.3333, 0.1667, 0.4244], ["C", 0.5, 0.5, 0.4244], ["C", 0.6667, 0.8333, 0.4244], ["C", 0.5, 1.0, 0.4244], ["C", 0.6667, 0.3333, 0.4244], ["C", 0.8333, 0.6667, 0.4244], ["C", 0.8333, 0.1667, 0.4244], ["Si", 1.0, 0.5, 0.3826], ["Si", 0.1667, 0.8333, 0.3826], ["Si", 0.0, 0.0, 0.3826], ["Si", 0.1667, 0.3333, 0.3826], ["Si", 0.3333, 0.6667, 0.3826], ["Si", 0.3333, 0.1667, 0.3826], ["Si", 0.5, 0.5, 0.3826], ["Si", 0.6667, 0.8333, 0.3826], ["Si", 0.5, 1.0, 0.3826], ["Si", 0.6667, 0.3333, 0.3826], ["Si", 0.8333, 0.6667, 0.3826], ["Si", 0.8333, 0.1667, 0.3826], ["C", 0.1667, 0.6667, 0.3687], ["C", 0.3333, 0.0, 0.3687], ["C", 0.1667, 0.1667, 0.3687], ["C", 0.3333, 0.5, 0.3687], ["C", 0.5, 0.8333, 0.3687], ["C", 0.5, 0.3333, 0.3687], ["C", 0.6667, 0.6667, 0.3687], ["C", 0.8333, 0.0, 0.3687], ["C", 0.6667, 0.1667, 0.3687], ["C", 0.8333, 0.5, 0.3687], ["C", 0.0, 0.8333, 0.3687], ["C", 0.0, 0.3333, 0.3687], ["H", 0.1667, 0.6667, 0.3451], ["H", 0.3333, 0.0, 0.3451], ["H", 0.1667, 0.1667, 0.3451], ["H", 0.3333, 0.5, 0.3451], ["H", 0.5, 0.8333, 0.3451], ["H", 0.5, 0.3333, 0.3451], ["H", 0.6667, 0.6667, 0.3451], ["H", 0.8333, 0.0, 0.3451], ["H", 0.6667, 0.1667, 0.3451], ["H", 0.8333, 0.5, 0.3451], ["H", 0.0, 0.8333, 0.3451], ["H", 0.0, 0.3333, 0.3451], ["Si", 0.9987, 0.4974, 0.0002], ["Si", 0.1685, 0.8342, 0.0002], ["Si", 0.0015, 0.0007, 0.0018], ["Si", 0.1695, 0.3353, 0.0004], ["Si", 0.3343, 0.6683, 0.9986], ["Si", 0.333, 0.1662, 0.0008], ["Si", 0.5015, 0.4999, 0.0], ["Si", 0.6661, 0.8327, 0.9988], ["Si", 0.5013, 0.0014, 0.0001], ["Si", 0.6663, 0.3326, 0.0003], ["Si", 0.8346, 0.6658, 0.9989], ["Si", 0.8359, 0.1658, 0.9993], ["C", 0.1662, 0.6656, 0.013], ["C", 0.3346, 0.0008, 0.0142], ["C", 0.1683, 0.1682, 0.0144], ["C", 0.3357, 0.5025, 0.0133], ["C", 0.5005, 0.8338, 0.0133], ["C", 0.5001, 0.3321, 0.0139], ["C", 0.6687, 0.6667, 0.013], ["C", 0.8332, 0.9993, 0.0137], ["C", 0.6692, 0.1674, 0.0131], ["C", 0.8332, 0.4998, 0.0136], ["C", 0.0002, 0.8317, 0.0138], ["C", 0.0012, 0.333, 0.014], ["Si", 0.1666, 0.6663, 0.0551], ["Si", 0.3335, 0.0001, 0.0556], ["Si", 0.167, 0.1671, 0.0558], ["Si", 0.3338, 0.5009, 0.0552], ["Si", 0.5, 0.8331, 0.0551], ["Si", 0.4999, 0.3328, 0.0556], ["Si", 0.6672, 0.6668, 0.0551], ["Si", 0.8329, 0.9998, 0.0554], ["Si", 0.6672, 0.1667, 0.0553], ["Si", 0.8332, 0.5002, 0.0554], ["Si", 0.9995, 0.8323, 0.0555], ["Si", 0.0001, 0.3331, 0.0555], ["C", 0.1667, 0.5, 0.0694], ["C", 0.3333, 0.8333, 0.0694], ["C", 0.1667, 1.0, 0.0694], ["C", 0.3333, 0.3333, 0.0694], ["C", 0.5, 0.6667, 0.0694], ["C", 0.5, 0.1667, 0.0694], ["C", 0.6667, 0.5, 0.0694], ["C", 0.8333, 0.8333, 0.0694], ["C", 0.6667, 1.0, 0.0694], ["C", 0.8333, 0.3333, 0.0694], ["C", 0.0, 0.6667, 0.0694], ["C", 0.0, 0.1667, 0.0694], ["Si", 0.1667, 0.5, 0.1112], ["Si", 0.3333, 0.8333, 0.1112], ["Si", 0.1667, 1.0, 0.1112], ["Si", 0.3333, 0.3333, 0.1112], ["Si", 0.5, 0.6667, 0.1112], ["Si", 0.5, 0.1667, 0.1112], ["Si", 0.6667, 0.5, 0.1112], ["Si", 0.8333, 0.8333, 0.1112], ["Si", 0.6667, 1.0, 0.1112], ["Si", 0.8333, 0.3333, 0.1112], ["Si", 0.0, 0.6667, 0.1112], ["Si", 0.0, 0.1667, 0.1112], ["C", 0.1667, 0.6667, 0.1251], ["C", 0.3333, 0.0, 0.1251], ["C", 0.1667, 0.1667, 0.1251], ["C", 0.3333, 0.5, 0.1251], ["C", 0.5, 0.8333, 0.1251], ["C", 0.5, 0.3333, 0.1251], ["C", 0.6667, 0.6667, 0.1251], ["C", 0.8333, 0.0, 0.1251], ["C", 0.6667, 0.1667, 0.1251], ["C", 0.8333, 0.5, 0.1251], ["C", 0.0, 0.8333, 0.1251], ["C", 0.0, 0.3333, 0.1251], ["Si", 0.1667, 0.6667, 0.1668], ["Si", 0.3333, 0.0, 0.1668], ["Si", 0.1667, 0.1667, 0.1668], ["Si", 0.3333, 0.5, 0.1668], ["Si", 0.5, 0.8333, 0.1668], ["Si", 0.5, 0.3333, 0.1668], ["Si", 0.6667, 0.6667, 0.1668], ["Si", 0.8333, 0.0, 0.1668], ["Si", 0.6667, 0.1667, 0.1668], ["Si", 0.8333, 0.5, 0.1668], ["Si", 0.0, 0.8333, 0.1668], ["Si", 0.0, 0.3333, 0.1668], ["C", 1.0, 0.5, 0.1805], ["C", 0.1667, 0.8333, 0.1805], ["C", 0.0, 0.0, 0.1805], ["C", 0.1667, 0.3333, 0.1805], ["C", 0.3333, 0.6667, 0.1805], ["C", 0.3333, 0.1667, 0.1805], ["C", 0.5, 0.5, 0.1805], ["C", 0.6667, 0.8333, 0.1805], ["C", 0.5, 1.0, 0.1805], ["C", 0.6667, 0.3333, 0.1805], ["C", 0.8333, 0.6667, 0.1805], ["C", 0.8333, 0.1667, 0.1805], ["Si", 1.0, 0.5, 0.2223], ["Si", 0.1667, 0.8333, 0.2223], ["Si", 0.0, 0.0, 0.2223], ["Si", 0.1667, 0.3333, 0.2223], ["Si", 0.3333, 0.6667, 0.2223], ["Si", 0.3333, 0.1667, 0.2223], ["Si", 0.5, 0.5, 0.2223], ["Si", 0.6667, 0.8333, 0.2223], ["Si", 0.5, 1.0, 0.2223], ["Si", 0.6667, 0.3333, 0.2223], ["Si", 0.8333, 0.6667, 0.2223], ["Si", 0.8333, 0.1667, 0.2223], ["C", 0.1667, 0.6667, 0.2363], ["C", 0.3333, 0.0, 0.2363], ["C", 0.1667, 0.1667, 0.2363], ["C", 0.3333, 0.5, 0.2363], ["C", 0.5, 0.8333, 0.2363], ["C", 0.5, 0.3333, 0.2363], ["C", 0.6667, 0.6667, 0.2363], ["C", 0.8333, 0.0, 0.2363], ["C", 0.6667, 0.1667, 0.2363], ["C", 0.8333, 0.5, 0.2363], ["C", 0.0, 0.8333, 0.2363], ["C", 0.0, 0.3333, 0.2363], ["H", 0.1667, 0.6667, 0.2599], ["H", 0.3333, 0.0, 0.2599], ["H", 0.1667, 0.1667, 0.2599], ["H", 0.3333, 0.5, 0.2599], ["H", 0.5, 0.8333, 0.2599], ["H", 0.5, 0.3333, 0.2599], ["H", 0.6667, 0.6667, 0.2599], ["H", 0.8333, 0.0, 0.2599], ["H", 0.6667, 0.1667, 0.2599], ["H", 0.8333, 0.5, 0.2599], ["H", 0.0, 0.8333, 0.2599], ["H", 0.0, 0.3333, 0.2599], ["Zr", 0.6046, 0.9292, 0.8605], ["Zr", 0.9605, 0.3423, 0.8657], ["O", 0.6612, 0.3357, 0.6415], ["O", 0.4851, 0.2219, 0.6938], ["Zr", 0.1584, 0.9937, 0.9373], ["O", 0.4832, 0.4953, 0.6404], ["O", 0.2969, 0.8556, 0.691], ["O", 0.9475, 0.3019, 0.8191], ["Zr", 0.8121, 0.4811, 0.936], ["Zr", 0.1879, 0.7124, 0.7722], ["Zr", 0.2743, 0.9947, 0.8703], ["O", 0.0479, 0.2483, 0.8991], ["Zr", 0.6351, 0.6658, 0.8304], ["Zn", 0.5741, 0.3988, 0.78], ["Zr", 0.2652, 0.2415, 0.7341], ["O", 0.0088, 0.9986, 0.9657], ["O", 0.5337, 0.8867, 0.9033], ["O", 0.1181, 0.1558, 0.8507], ["Zr", 0.4022, 0.5842, 0.6761], ["O", 0.7974, 0.9838, 0.7586], ["O", 0.7462, 0.4487, 0.6977], ["O", 0.6645, 0.8316, 0.963], ["O", 0.4951, 0.7568, 0.7007], ["O", 0.6379, 0.4148, 0.9082], ["Zn", 0.1355, 0.9043, 0.7195], ["O", 0.3669, 0.432, 0.9087], ["O", 0.757, 0.3046, 0.8608], ["O", 0.0628, 0.8833, 0.8565], ["O", 0.8179, 0.1038, 0.8695], ["O", 0.4993, 0.0053, 0.964], ["O", 0.3695, 0.8832, 0.8576], ["O", 0.0566, 0.5519, 0.7424], ["Zr", 0.6158, 0.3709, 0.8554], ["O", 0.0036, 0.7221, 0.6942], ["O", 0.4535, 0.271, 0.7482], ["O", 0.1871, 0.7853, 0.813], ["O", 0.8664, 0.988, 0.6882], ["O", 0.5023, 0.4873, 0.9642], ["O", 0.9815, 0.4806, 0.9637], ["Zr", 0.8201, 0.7809, 0.6772], ["O", 0.0749, 0.2339, 0.7118], ["Zr", 0.3834, 0.0414, 0.6679], ["Zn", 0.3956, 0.5744, 0.7757], ["Zn", 0.8565, 0.0985, 0.7226], ["O", 0.2352, 0.3663, 0.7644], ["O", 0.1039, 0.0315, 0.7511], ["O", 0.5856, 0.0675, 0.7501], ["Zr", 0.8832, 0.5846, 0.7338], ["O", 0.5026, 0.0016, 0.6389], ["O", 0.9915, 0.5027, 0.6423], ["O", 0.6344, 0.0219, 0.8189], ["Zr", 0.009, 0.3153, 0.9382], ["O", 0.3656, 0.3912, 0.6958], ["O", 0.5734, 0.0496, 0.6934], ["Zr", 0.3987, 0.8506, 0.9355], ["O", 0.0355, 0.5807, 0.8505], ["O", 0.566, 0.5765, 0.7889], ["O", 0.2629, 0.9042, 0.911], ["Zr", 0.9073, 0.8789, 0.7657], ["O", 0.9807, 0.709, 0.774], ["Zn", 0.8254, 0.3316, 0.6657], ["Zr", 0.4471, 0.3438, 0.9329], ["O", 0.1997, 0.4638, 0.8587], ["O", 0.484, 0.4714, 0.8499], ["O", 0.8372, 0.7527, 0.7293], ["O", 0.265, 0.1491, 0.9063], ["O", 0.8276, 0.1706, 0.6428], ["O", 0.829, 0.6694, 0.6417], ["Zr", 0.1397, 0.6755, 0.6687], ["O", 0.409, 0.2, 0.8598], ["O", 0.6208, 0.321, 0.813], ["O", 0.1791, 0.8479, 0.9641], ["O", 0.4245, 0.7665, 0.7634], ["O", 0.2291, 0.5709, 0.799], ["O", 0.1585, 0.3144, 0.6421], ["Zr", 0.284, 0.3328, 0.8707], ["O", 0.8499, 0.1724, 0.9629], ["O", 0.7419, 0.41, 0.7554], ["O", 0.9972, 0.9848, 0.6413], ["Zn", 0.6734, 0.9921, 0.6642], ["O", 0.7423, 0.8415, 0.8603], ["Zr", 0.5666, 0.4139, 0.673], ["O", 0.1684, 0.338, 0.9642], ["Zn", 0.0577, 0.4045, 0.7175], ["O", 0.9278, 0.4163, 0.9097], ["O", 0.8392, 0.6601, 0.9614], ["O", 0.3211, 0.6625, 0.6416], ["Zn", 0.823, 0.8487, 0.9433], ["O", 0.2003, 0.5497, 0.6911], ["Zr", 0.0883, 0.149, 0.6714], ["Zr", 0.6346, 0.2428, 0.7255], ["O", 0.339, 0.1702, 0.6405], ["O", 0.325, 0.1648, 0.9637], ["Zn", 0.7389, 0.2304, 0.8162], ["O", 0.2009, 0.0722, 0.6937], ["O", 0.627, 0.6198, 0.6865], ["O", 0.2678, 0.8789, 0.7448], ["O", 0.8499, 0.8084, 0.808], ["Zn", 0.1015, 0.3553, 0.7941], ["Zr", 0.2557, 0.6656, 0.8402], ["Zr", 0.9742, 0.7184, 0.8279], ["O", 0.3338, 0.68, 0.9624], ["Zn", 0.6202, 0.9556, 0.7802], ["O", 0.4814, 0.728, 0.8379], ["Zr", 0.4488, 0.8841, 0.7244], ["Zr", 0.9464, 0.0154, 0.8736], ["O", 0.9631, 0.9207, 0.912], ["O", 0.841, 0.2707, 0.709], ["O", 0.7703, 0.5882, 0.8451], ["O", 0.1887, 0.8476, 0.6402], ["O", 0.67, 0.828, 0.6432], ["O", 0.6658, 0.3392, 0.9635]]}, "definitions": "The barrier for holes is the channel's valence edge less the insulator's, and that for electrons is the insulator's conduction edge less the channel's. By our own rule, the glass's valence edge passes over one filled level for every 20 anions, which in oxides usually puts it 0.2 to 0.7 eV under the highest, and with nitrogen can put it further. Its conduction edge passes over up to as many empty levels that are spread over fewer than ten atoms.", "run_times": ["r²SCAN and HSE06 on the channel's crystal (8 atoms): 8 s on 16 vCPUs (Intel Xeon).", "melt, quench and vibrations of the glass with PET-MAD, 6 runs (108 atoms): 2,171 to 2,923 s each on 4 vCPUs (AMD EPYC).", "r²SCAN relaxation of the glass in the DFT code, 6 runs (108 atoms): 255 to 839 s each on 16 vCPUs (Intel Xeon).", "levels of the glass in the DFT code, once with HSE06 and twice with dielectric-dependent PBE0, 6 runs (108 atoms): 360 to 700 s each on 16 vCPUs (Intel Xeon).", "melt and quench of the insulator on the channel with PET-MAD, 10 runs (280 atoms): 532 to 2,054 s each on 16 vCPUs (AMD EPYC, Intel Xeon).", "r²SCAN relaxation of the stack in the DFT code, 10 runs (376 atoms): 250 to 514 s each on 16 vCPUs (Intel Xeon)."]}